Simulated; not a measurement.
{"title": "The resistivity that dilute Au adds to W", "method": "Plane-wave PAW DFT in our DFT code, at 570 eV with a Fermi–Dirac smearing of 0.1 eV. In a small cell of 64 sites, r²SCAN relaxed each defect from one or more shaken starts with no symmetry, and the lowest end was searched for lower electronic and magnetic states in each functional but LAK, which is run without spin, and only where r²SCAN finds no moment. A moment that gains under 0.01 eV is dropped. That form, and up to two within 0.2 eV of it, were then relaxed with their symmetry held in a large cell of 216 sites at the crystal's own lattice, which chose between them. The resistivity is that of a lone defect in the infinite metal, to all orders in the large cell's self-consistent potential (on 4×4×4 k-points), and is averaged over its equivalent sites and orientations. One at.% is one defect for each 100 of the crystal's atoms. PBEsol, RPBE and LAK take the same structure, scaled to their own volume of the crystal. It's the cold, dilute limit, with no phonons, clusters or Kondo effect, and with no spin–orbit coupling unless that is named.", "our tests": "In our r²SCAN tests on about ten symmetric defects in six good metals, a denser mesh or a smearing of 0.04 eV changed the resistivity by at most 2%, and a cell of half the size by at most 4% (or 5% for one very weak scatterer). On 28 impurities' places, about twice as many fresh starts of the same kinds found nothing lower by more than about 0.01 eV, but other kinds of start often did. The functionals' spread is no bound on the error. Where H, B, C, N, O, F, P, S, Cl or Ar stands for a host atom, it was also searched from farther off that site. That found a lower form or pair at about one site in five, as their records say. Other guests had that search only in a few roomy hosts. About 600 of the searched sites also had a wider search in VASP, which led to a still lower form or pair at about 4% of them, so some of the rest probably have one too.", "lab check": "This method passed its lab check on elemental metals. The main method differed from the measured residual resistivities of 67 solutes and vacancies, in 12 elemental metals, by 30% on average, where our limit for passing is 35%. The 6 vacancies were off by a factor of 1.6 on average (5 too high), and the 12 solutes in cobalt by a factor of 1.6 on average (11 too low). The worst was a magnetic solute, too low by a factor of 4.9 in r²SCAN, but within a quarter in three other functionals. The main method differed from 6 less certain values, among them Ru's only two, by a factor of 2.3 on average. We found no measurement for Rh, Ir or a compound.", "host": {"formula": "W", "structure": "bcc", "space group": "Im-3m (229)", "a, b and c in r²SCAN, Å": [3.169, 3.169, 3.169]}, "defects": [{"defect": "Au on the W site", "the added resistivity in the dilute limit, in µΩ·cm per at.%, as a mean over directions": {"r²SCAN": 10.1, "PBEsol": 9.04, "RPBE": 9.77, "LAK": 15.8}, "the methods' range, as % of their mean": 60, "that resistivity from the small cell, in r²SCAN": {"relaxed": 9.69, "with the host's atoms left on their sites": 7.88, "relaxed, with spin–orbit coupling": 10.9}, "the relaxed defect, in r²SCAN": {"nearest atoms' distances from it, Å (and those of their sites in the perfect crystal)": ["8 W at 2.80 (2.74)", "6 W at 3.14 (3.17)"], "largest move of a host atom, Å": 0.05, "swelling of the crystal at a fixed number of sites, Å³, from the stress": 1.5, "Bader charge, e": -1.07}, "search": {"starts": 1}}], "series": ["The resistivity of Au in place of an atom in conductors for wiring", "The resistivity of foreign atoms on the W site of W"], "structures, in r²SCAN": {"crystal": {"primitive vectors, Å": [[-1.5845, 1.5845, 1.5845], [1.5845, -1.5845, 1.5845], [1.5845, 1.5845, -1.5845]], "atoms, Å": ["W 0 0 0"], "supercell, in primitive vectors": [[6, 0, 0], [0, 6, 0], [0, 0, 6]]}, "Au on the W site": {"place in the crystal, Å": [0.0, 0.0, 0.0], "nearest atoms, from there": ["Au 0 0 0", "W 1.615 1.615 -1.615", "W -1.615 -1.615 1.615", "W 1.615 -1.615 1.615", "W -1.615 1.615 -1.615", "W -1.615 1.615 1.615", "W 1.615 1.615 1.615", "W 1.615 -1.615 -1.615", "W -1.615 -1.615 -1.615", "W 3.135 0 0", "W -3.135 0 0", "W 0 3.135 0", "W 0 0 3.135", "W 0 -3.135 0", "W 0 0 -3.135", "W 0 -3.173 3.173", "W 0 3.173 -3.173", "W -3.173 0 3.173", "W 3.173 3.173 0", "W 3.173 0 3.173", "W -3.173 3.173 0", "W 0 3.173 3.173", "W 0 -3.173 -3.173", "W 3.173 0 -3.173", "W 3.173 -3.173 0", "W -3.173 0 -3.173", "W -3.173 -3.173 0"]}}, "run_times": ["r²SCAN relaxation of the perfect crystal in our DFT code (1 atoms): 5 s on 8 vCPUs (AMD EPYC).", "r²SCAN relaxations from several starts, without symmetry, in our DFT code (64 atoms): 2,132 s on 16 vCPUs (Intel Xeon).", "r²SCAN search for lower electronic states in our DFT code (64 atoms): 702 s on 16 vCPUs (Intel Xeon).", "PBEsol stresses of the perfect crystal, for its volume, in our DFT code (1 atoms): 7 s on 8 vCPUs (AMD EPYC).", "PBEsol search for lower electronic states in our DFT code (64 atoms): 1,111 s on 16 vCPUs (Intel Xeon).", "RPBE stresses of the perfect crystal, for its volume, in our DFT code (1 atoms): 7 s on 8 vCPUs (AMD EPYC).", "RPBE search for lower electronic states in our DFT code (64 atoms): 562 s on 16 vCPUs (Intel Xeon).", "r²SCAN relaxation in our DFT code (216 atoms): 148 s on 16 vCPUs (AMD EPYC).", "r²SCAN residual resistivity in our DFT code, 3 runs (64 to 216 atoms): 37 to 555 s each on 16 vCPUs (AMD EPYC, AMD EPYC 9R45, Intel Xeon 6975P-C).", "PBEsol residual resistivity in our DFT code (216 atoms): 662 s on 16 vCPUs (Intel Xeon 6975P-C).", "RPBE residual resistivity in our DFT code (216 atoms): 759 s on 16 vCPUs (AMD EPYC 9755).", "LAK stresses of the perfect crystal, for its volume, in our DFT code (1 atoms): 7 s on 8 vCPUs (AMD EPYC).", "LAK residual resistivity in our DFT code, in which at least one calculation stopped for want of memory: 416 s on 16 vCPUs (AMD EPYC 9755).", "LAK residual resistivity in our DFT code (216 atoms): 33 s on one H100.", "r²SCAN+SOC residual resistivity in our DFT code (64 atoms): 421 s on 16 vCPUs (Intel Xeon 6975P-C).", "r²SCAN single point on the perfect supercell in our DFT code, 2 runs (64 to 216 atoms): 17 to 57 s each on 16 vCPUs (AMD EPYC).", "PBEsol single point on the perfect supercell in our DFT code (216 atoms): 54 s on 16 vCPUs (AMD EPYC).", "RPBE single point on the perfect supercell in our DFT code (216 atoms): 72 s on 16 vCPUs (AMD EPYC).", "r²SCAN stresses of the perfect crystal, for its volume, in our DFT code (1 atoms): 6 s on 8 vCPUs (AMD EPYC)."]}